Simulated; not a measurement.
{"formula": "GdMgAg2", "space_group": "Fm-3m", "property": "magnetic ground state among collinear orders", "method": {"name": "r²SCAN", "program": "dft", "known_error": "On compounds whose moments are Gd's in our tests, it told rightly whether a magnet has a net moment or is an antiferromagnet in 74 of 88, and gave a net moment to 14 of the 68 antiferromagnets. Its competing phases and elements may have used any of our builds. Put on one zero, their energies agreed within 0.13 meV per atom in nine of ten, but about one magnetic run in fifty ended in another state."}, "notes": ["The moments are spins alone, and a site's is that within a sphere whose radius is about 0.4 of its atom's shortest bond.", "r²SCAN can choose the wrong magnetic order in a metal."], "caution": "Some of these results are doubtful; see the notes after them.", "values": {"magnetic_order": "antiferromagnetic", "kind_of_order_is_decided_in_this_method": false, "net_moment_μB_per_formula_unit": 0.0, "site_moments_μB": {"Gd": [7.19, -7.19], "Mg": [0.03, -0.03]}, "list_of_orders": [{"order": "parallel spins", "energy_meV_per_magnetic_atom": 0}, {"order": "the ground state's order (spins opposed in 2/3 of the Gd–Gd pairs at 4.96 Å and none at 7.01 Å)", "energy_meV_per_magnetic_atom": 0.4}, {"order": "spins opposed in 2/3 of the Gd–Gd pairs at 4.96 Å and 1/3 at 7.01 Å", "energy_meV_per_magnetic_atom": 16.5}, {"order": "spins opposed in half of the Gd–Gd pairs at 4.96 Å and all at 7.01 Å", "energy_meV_per_magnetic_atom": 31}]}, "structure": {"cell": {"a": 7.011}, "sites": [["Gd", "4a", 0, 0, 0], ["Mg", "4b", 0.5, 0.5, 0.5], ["Ag", "8c", 0.25, 0.25, 0.25]], "relaxed_in": "r²SCAN", "starting_structure": "a calculated one from the Materials Project"}, "ground_state": {"method": "r²SCAN", "program": "dft", "energy_above_hull_meV_per_atom": 3}, "notes_on_the_results": {"notes": ["By their coarse meshes of k-points, the list's energies can be several meV off.", "The magnetic order is undecided, since the lowest states are too close to rank with confidence. One of them has a net moment of 7.8 μB per formula unit, and the values are for another. Spins are opposed in 2/3 of the Gd–Gd pairs at 4.96 Å and in none at 7.01 Å. The spins form alternating (100) layers, 3.5 Å apart.", "This is the lowest state found from five collinear starts. The list's distances and energies, per Gd, are from rougher runs with fewer k-points, on the structure relaxed from parallel spins. With the two compared states relaxed and with the full k-points, this state lies 0.4 meV per Gd below parallel spins. The list leaves out further states, from +33 up.", "In its magnetic order, a distortion strains the crystal by up to 0.8%, which is averaged out in the structure that is given."]}}